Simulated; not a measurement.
{"formula": "AgNb(PO4)2", "space_group": "C2/m", "property": "point defect", "of": {"defect": "O vacancy", "site": ["O", "8j", 0.076, 0.2647, 0.6672]}, "method": {"name": "r²SCAN supercell at one k-point, searched from several starting structures in PBEsol, corrected for its size, and set against HSE06's band edges", "program": "VASP 6.6.1, with our DFT code for the band edges and the permittivity, and pydefect 0.10.1 for the correction", "known_error": "Seven anion vacancies' levels were 0.6 eV from measured ones on average; formation energies were 0.5 eV off for Schottky and Frenkel pairs, nearly all in halides, and a like calculation of neutral oxygen vacancies was 0.8 eV off."}, "notes": ["Charges from +2 to −2 were calculated, in a supercell of 48 atoms whose images lie 9.6 Å apart. There, at one mean-value k-point, away from Γ, VASP relaxed eleven defect structures with PBEsol, and then, with r²SCAN, the best at each charge that the defect held. A relaxation stops, often at its first step in the second functional, once it is predicted to gain under 4 meV more in the first or 8 meV in the second, and that gain is counted. One that runs out of steps may have up to 50 meV left. The size correction (after Kumagai and Oba) uses a static permittivity of 7.0 to 11.9 by axis. Of two sites it is on the one that is lowest at a charge of +2, by 0.42 eV in PBEsol. Its other charges were started only there, and on another site its levels may differ.", "The remaining notes are on the crystal's structure and ground state.", "r²SCAN puts Cu's and Ag's filled d levels too high, so such a compound's gap is typically 0.8 to 1.5 eV too narrow, and can close."], "caution": "Some of these results are doubtful; see the notes after them.", "structure": {"cell": {"a": 8.635, "b": 5.275, "c": 8.038, "beta": 98.95}, "sites": [["Ag", "2a", 0, 0, 0], ["Nb", "2c", 0, 0, 0.5], ["P", "4i", 0.3177, 0, 0.2892], ["O", "4i", 0.1997, 0, 0.4176], ["O", "4i", 0.2401, 0, 0.1112], ["O", "8j", 0.076, 0.2647, 0.6672]], "relaxed_in": "r²SCAN", "starting_structure": "a calculated one from the Alexandria database"}, "values": {"stable_charges": null, "transition_levels": null, "formation_energy_with_fermi_level_at_valence_band_top_eV": null, "formation_energy_with_fermi_level_in_mid_gap_eV": null}, "ground_state": {"method": "r²SCAN", "program": "our DFT code", "energy_above_hull_meV_per_atom": 16, "magnetic_order": "none"}, "notes_on_the_results": {"notes": ["The band edges are HSE06's, by our DFT code, 3.0 eV apart. Aligned by the mean electrostatic potential, HSE06's valence-band top lies 0.82 eV below r²SCAN's, and its conduction-band bottom 0.36 eV above r²SCAN's, whose gap is 1.81 eV with the supercell's settings. Unless it is said below, a deep level stays put while those edges move, so its depth changes by that edge's shift.", "The defect's levels aren't settled, since at a charge of +1 the whole cell rearranged. Started from the same rearrangement, the perfect supercell gains nothing that matters in PBEsol, so the rearrangement is the defect's own, and reaches too far for this cell.", "The study goes on without counting those runs of the defect, so none of the numbers below is settled. As the Fermi level rises through the gap, the defect's charge goes from +2 to 0, then −1. (+2/0) lies 1.09 eV above the valence-band top and 1.90 eV below the conduction-band bottom. It takes more than one electron at once (negative U), and there the charge +1 lies 0.81 eV higher with its electron self-trapped (and its self-interaction taken out). (0/−1) lies 2.43 eV above the valence-band top and 0.56 eV below the conduction-band bottom.", "At a charge of +2, its nearest P (at first 1.55 Å away) moves about 0.55 Å outwards. At a charge of 0, its nearest P (at first 1.55 Å away) moves about 0.45 Å inwards. At a charge of −1, with one unpaired electron and 81% of the atoms' spin on one Nb, its nearest P (at first 1.55 Å away) moves about 0.45 Å inwards.", "Formation energy, not settled: 3.31 eV with the Fermi level in mid-gap (1.13 eV at the valence-band top and 2.74 eV at the conduction-band bottom), under the conditions of growth that favour the defect most, with a chemical potential, counted from the element at 0 K, of −1.56 eV for O, in equilibrium with elemental Ag, solid AgPO₃ from the Materials Project, solid NbO(PO₄) from the Materials Project and solid Ag₂Nb₂(P₂O₇)₃ (structure by analogy). Under the conditions that favour it least, it costs 0.46 eV more. These energies put the crystal 16 meV per atom above its competing phases of other formulas, which is within the functional's error, so it is taken as level with them, which narrows the chemical potentials' range or fixes them.", "At a charge of −1 the defect can capture a hole from the valence-band top, which frees 2.43 eV. Its luminescence isn't settled, since its levels aren't, so these numbers are only for information. The atoms then move, by 2.8 amu^½ Å in mass-weighted distance, and give 0.81 eV to phonons, so the emission peaks at 1.62 eV. Of that relaxation, 0.36 eV is the correction for the cell's size, mostly for the ions' polarisation beyond it. The motion and its forces are only those within the cell. By the forces that set off that motion, the phonons' mean energy is 94 meV, and so the Huang–Rhys factor is 8.7. That makes the band 0.65 eV wide at half its height in the cold, and 0.67 eV at 300 K. The two states' parabolas cross 0.81 eV up, which is the classical barrier to capture without light. Any error in HSE06's gap passes into these energies.", "At a charge of +1 at least one starting structure didn't settle, or rearranged the whole cell, and is left out. It didn't settle on every site, so a lower one may have been missed. Not every starting structure settled in the search for a distortion that traps an electron at a charge of +2, so a lower state at a charge of +1 may have been missed.", "These further numbers aren't settled. A state at a charge of +1 isn't counted, since the whole cell rearranged. If it is counted, then by r²SCAN's own states, at +2, +1, 0, −1 and −2, without the trapped one, (+2/+1) lies 0.97 eV above the valence-band top, and (+1/0) lies 1.20 eV above the valence-band top. At a charge of +1 the search for a trapped electron found one that is bound by 1.44 eV, but its level reached the gap's other edge, where this method can't follow it. The distortion that traps the electron costs 1.16 eV, so that its light would peak at 0.39 eV."]}, "run_times": {"this_property": ["Our DFT code, r²SCAN single point (12 atoms, 63 k-points): 8 s on 4 vCPUs (Intel Xeon).", "Our DFT code, HSE06 single point with band energies (12 atoms, 63 k-points, bands at 5 k-points): 1.8 min on 16 vCPUs (Intel Xeon).", "Our DFT code, r²SCAN single point with band energies (12 atoms, 108 k-points, bands at 4 k-points): 8 s on 4 vCPUs (Intel Xeon).", "Our DFT code, r²SCAN DFPT Γ-point phonons, permittivity and Born charges with their ground state (12 atoms, 96 k-points, further k-points of its own for the field's response): 28 s on 16 vCPUs (AMD EPYC).", "pydefect, finite-size charge corrections, 21 runs: 2 to 4 s each on 4 vCPUs, summing to 54 s.", "Its runs, timed or not, include those on the perfect crystal, and any on an element, but not those behind its hull of competing phases."]}}